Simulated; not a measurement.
{"formula": "ZnZrNb2O8", "space_group": "P2", "property": "point defect", "of": {"defect": "N on O's site", "site": ["O", "2e", 0.285, 0.8039, 0.8114]}, "method": {"name": "HSE06 supercell at one k-point, with the atoms held where r²SCAN left them after a search in PBEsol, and corrected for its size", "program": "VASP 6.6.1, with our DFT code for the band gap and the permittivities, and pydefect 0.10.1 for the correction"}, "notes": ["In such a compound of Nb, HSE06's gap may be too wide as well as too narrow, and the levels' depths err with it.", "The remaining notes are on the crystal's structure and ground state.", "In a wide-gap oxide of Ti, V, Nb, Ta, Mo or W, the gap in r²SCAN is typically 0 to 15% below the measured edge of absorption, by our tests."], "caution": "Some of these results are doubtful; see the notes after them.", "structure": {"cell": {"a": 4.822, "b": 5.733, "c": 5.06, "beta": 91.12}, "sites": [["Zn", "1a", 0, 0, 0], ["Zr", "1b", 0, 0.3766, 0.5], ["Nb", "1c", 0.5, 0.5244, 0], ["Nb", "1d", 0.5, 0.8899, 0.5], ["O", "2e", 0.233, 0.0843, 0.3406], ["O", "2e", 0.2424, 0.3191, 0.838], ["O", "2e", 0.2771, 0.5901, 0.3168], ["O", "2e", 0.285, 0.8039, 0.8114]], "relaxed_in": "r²SCAN", "starting_structure": "a calculated one from the Materials Project"}, "values": {"host_band_gap_eV": 4.86, "stable_charges": [3, 1, -1], "further_charges_may_be_stable": true, "transition_levels": [{"charges": "+3/+1", "above_valence_band_eV": 1.77, "below_conduction_band_eV": 3.09}, {"charges": "+1/-1", "above_valence_band_eV": 2.07, "below_conduction_band_eV": 2.79}]}, "ground_state": {"method": "r²SCAN", "program": "our DFT code", "energy_above_hull_meV_per_atom": 17, "magnetic_order": "none"}, "notes_on_the_results": {"notes": ["Charges from +3 to −1 were calculated, in a supercell of 96 atoms whose images lie 11.2 Å apart. There, at one mean-value k-point, away from Γ, VASP relaxed 19 defect structures with PBEsol, and then, with r²SCAN, the best at each charge that the defect held. A relaxation stops, often at its first step in the second functional, once it is predicted to gain under 4 meV more in the first or 8 meV in the second, and that gain is counted. One that runs out of steps may have up to 50 meV left. The size correction (after Kumagai and Oba) uses a static permittivity of 22 to 45 by axis. Of three sites it is on the one that is lowest at a charge of −1, by 0.04 and 0.14 eV in PBEsol. Its other charges were started only there, and on another site its levels may differ. Of the four sites that O has, only three were calculated.", "VASP then ran HSE06 on five of the defect's structures and on the perfect cell, with the atoms held. Those are the states that were stable in r²SCAN or might become so, and the hybrid hasn't tested any other charge. The valence-band top is the perfect cell's highest level, moved by r²SCAN's step from its k-point to the true top, and the gap of 4.9 eV is HSE06's by our DFT code.", "As the Fermi level rises through the gap, the defect's charge goes from +3 to +1, then −1. (+3/+1) lies 1.77 eV above the valence-band top and 3.09 eV below the conduction-band bottom. It takes more than one electron at once (negative U), and there the charge +2 lies 0.10 eV higher. (+1/−1) lies 2.07 eV above the valence-band top and 2.79 eV below the conduction-band bottom. It takes more than one electron at once, but there the charge 0 lies 0.06 eV higher, so near that a negative U isn't shown.", "Counting from the valence-band top, the study from r²SCAN's energies, in the same gap, has (+3/+1) at 1.80 eV; (+1/0) at 1.90 eV; (0/−1) at 2.06 eV.", "At a charge of −1, it has 2 Nb at 1.96 to 2.00 Å and 1 Zn at 1.99 Å, where O had 2 Nb at 1.97 to 2.12 Å and 1 Zn at 2.03 Å. At a charge of +1, it has 1 O at 1.50 Å, 1 Zn at 2.06 Å and 2 Nb at 2.12 to 2.16 Å, where O had 2 Nb at 1.97 to 2.12 Å and 1 Zn at 2.03 Å, and lies 0.7 Å off the site, and one O atom has moved 0.8 Å towards the defect's site. At a charge of +3, with two unpaired electrons and 61% of the atoms' spin on one N, it has 1 O at 1.26 Å and 1 Zn at 2.14 Å, where O had 2 Nb at 1.97 to 2.12 Å and 1 Zn at 2.03 Å (of which 2 Nb are now 2.71 to 2.75 Å away), and lies 0.9 Å off the site, and one O atom has moved 0.9 Å towards the defect's site.", "At a charge of −1, HSE06 leaves a force of 0.8 eV/Å, net of any in the perfect cell, on an atom, so that state might gain up to some tenths of an eV by relaxing.", "No charge more positive than +3 was calculated, though it may reach one, so a level may be missing. Each charge's spin was chosen at a k-point that splits degenerate levels, and in PBEsol unless another came close there, so a higher one may be the true one. Only the nearest neighbours are listed, so longer bonds may be left out."], "on_the_method": {"known_error": "Only two deep acceptors' levels were checked, which were 0.06 and 0.13 eV deeper than measured."}}, "run_times": {"this_property": ["Our DFT code, r²SCAN single point (12 atoms, 72 k-points): 16 s on 4 vCPUs (Intel Xeon Platinum 8259CL).", "Our DFT code, HSE06 single point with band energies (12 atoms, 40 k-points, bands at 6 k-points): 50 s on 16 vCPUs (AMD EPYC).", "Our DFT code, r²SCAN single point with band energies (12 atoms, 144 k-points, bands at 4 k-points): 14 s on 4 vCPUs (AMD EPYC).", "Our DFT code, r²SCAN DFPT Γ-point phonons, permittivity and Born charges with their ground state (12 atoms, 72 k-points, further k-points of its own for the field's response): 29 s on 16 vCPUs (AMD EPYC).", "pydefect, finite-size charge corrections, 24 runs: 1 to 3 s each on 4 vCPUs, summing to 56 s.", "Its runs, timed or not, include those on the perfect crystal, and the semilocal search for the defect's structures."]}}